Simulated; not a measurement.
{"formula": "C24H24B2O6", "space_group": "P-1", "property": "refractive index and optical absorption", "method": {"name": "r²SCAN+rVV10 by independent particles, moved to HSE06's gap, without excitons, local fields, phonons or spin–orbit coupling", "program": "dft", "known_error": "In our tests on three crystals of molecules or rare-gas atoms the refractive index was 6 to 9% too high, partly because their relaxed cells are denser than the measured ones."}, "notes": ["Local fields, which are strong in a molecule or a molecular ion, would lower the index most along its bonds, and can halve the birefringence, though they hardly changed a carbonate's.", "The onsets rest on HSE06's gap, which is too narrow in such crystals, and leave out excitons, which lower a real edge and so take back much of that error, or reverse it. In our two tests, that gap lay 0.3 and 0.4 eV above the measured edge of absorption.", "Coordinates of k are in the reciprocal axes of the conventional cell.", "The remaining notes are on the crystal's structure and ground state.", "In a crystal of molecules, the gap in r²SCAN+rVV10 was typically 35 to 45% narrower than by G₀W₀ in our tests."], "values": {"refractive_index_at_long_wavelengths": 1.79, "electronic_permittivity": 3.2, "refractive_index_at_589_nm": 1.85, "refractive_index_at_589_nm_by_polarisation": {"at 46° from c": 1.54, "at 28° from a": 1.84, "at 36° from b": 2.12}, "birefringence_at_long_wavelengths": 0.488, "birefringence_at_589_nm": 0.581, "abbe_number": 16, "onset_of_direct_absorption_at_1_per_μm_eV": 3.92, "onset_above_band_gap_eV": 0.0, "onset_of_direct_absorption_at_10_per_μm_eV": 3.92, "direct_absorption_at_589_nm_per_μm": 0, "efficiency_of_an_ideal_solar_cell_0.5_μm_thick_by_direct_absorption_percent": 0.1}, "structure": {"cell": {"a": 5.811, "b": 6.019, "c": 15.267, "alpha": 81.56, "beta": 88.64, "gamma": 69.23}, "sites": [["C", "2i", 0.0053, 0.4147, 0.2927], ["C", "2i", 0.0185, 0.0797, 0.1797], ["C", "2i", 0.1194, 0.3005, 0.9639], ["C", "2i", 0.1192, 0.0881, 0.5835], ["C", "2i", 0.1335, 0.5804, 0.0503], ["C", "2i", 0.2007, 0.7358, 0.8062], ["C", "2i", 0.2043, 0.2508, 0.6302], ["C", "2i", 0.2099, 0.5683, 0.7514], ["C", "2i", 0.229, 0.2377, 0.2765], ["C", "2i", 0.2345, 0.075, 0.2207], ["C", "2i", 0.2649, 0.3751, 0.0146], ["C", "2i", 0.375, 0.3469, 0.573], ["H", "2i", -0.0108, 0.0263, 0.6231], ["H", "2i", 0.0321, 0.1835, 0.5195], ["H", "2i", 0.277, 0.9316, 0.5714], ["H", "2i", 0.2886, 0.4264, 0.5075], ["H", "2i", 0.293, 0.1544, 0.6941], ["H", "2i", 0.3709, 0.7216, 0.8382], ["H", "2i", 0.385, 0.4308, 0.7426], ["H", "2i", 0.3953, 0.2334, 0.3086], ["H", "2i", 0.4095, 0.9423, 0.2071], ["H", "2i", 0.4234, 0.4809, 0.6014], ["H", "2i", 0.4607, 0.2792, 0.0251], ["H", "2i", 0.454, 0.801, 0.4349], ["B", "2i", 0.0179, 0.8935, 0.1217], ["O", "2i", 0.0179, 0.5574, 0.3516], ["O", "2i", 0.1943, 0.104, 0.9201], ["O", "2i", 0.2218, 0.6993, 0.1039]], "relaxed_in": "r²SCAN+rVV10", "starting_structure": "a measured one from the Crystallography Open Database"}, "ground_state": {"method": "r²SCAN+rVV10", "program": "dft", "energy_above_hull_meV_per_atom": 208, "magnetic_order": "none"}, "notes_on_the_results": {"notes": ["Every transition is moved up by 0.74 eV, which makes the least direct gap 3.92 eV, as in HSE06. That is also its band gap.", "The transition across r²SCAN+rVV10's least direct gap, at the zone-boundary point k = (0.5, 0, −0.5), is allowed: its Kane energy 2|p|²/m is 2.13 eV, as a mean over polarisations.", "Some polarisation reaches 1 per μm at 3.92 eV, and each has done so by 4.40 eV. But they don't all reach it at once until 5.09 eV.", "Up to 11 eV, the mean ε₂, smoothed by 0.1 eV, has 6 peaks, of which the lowest in energy and the most prominent are 4.1 at 4.2 eV, 3.0 at 5.0 eV, 3.7 at 5.7 eV and 2.9 at 6.2 eV.", "The remaining notes are on the crystal's structure and ground state.", "Its volume ends 5% smaller than in the measured structure from which it began. The calculation leaves out thermal and zero-point expansion."]}, "run_times": {"this_property": ["HSE06 single point with band energies (56 atoms, 12 k-points, bands at 8 k-points): 61 s on 16 vCPUs (Intel Xeon).", "r²SCAN+rVV10 single point with independent-particle optics (56 atoms, 40 k-points, 20-point k-mesh for the optics, 207 bands, k·p interpolation between the k-points): 33 s on 16 vCPUs (Intel Xeon).", "r²SCAN+rVV10 single point with independent-particle optics (56 atoms, 40 k-points, 1 k-point for the optics, 76 empty bands): 29 s on 16 vCPUs (Intel Xeon).", "Together these used 33 vCPU-minutes."]}}